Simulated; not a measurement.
{"formula": "Ca2Al2Sn2O9", "space_group": "Pbcn", "property": "point defect", "of": {"defect": "Mg on Al's site"}, "method": {"name": "HSE06 supercell at one k-point, with the atoms held where r²SCAN left them after a search in PBEsol, and corrected for its size", "program": "VASP 6.6.1, with our DFT code for the band gap and the permittivities, and pydefect 0.10.1 for the correction"}, "notes": ["Charges from +3 to −1 were calculated, in a supercell of 120 atoms whose images lie 10.5 Å apart. There, at one mean-value k-point, away from Γ, VASP relaxed 18 defect structures with PBEsol, and then, with r²SCAN, the best at each charge that the defect held. A relaxation stops, often at its first step in the second functional, once it is predicted to gain under 4 meV more in the first or 8 meV in the second, and that gain is counted. One that runs out of steps may have up to 50 meV left. The size correction (after Kumagai and Oba) uses a static permittivity of 9.0 to 9.9 by axis.", "VASP then ran HSE06 on four of the defect's structures and on the perfect cell, with the atoms held. Those are the states that were stable in r²SCAN or might become so, and the hybrid hasn't tested any other charge. The valence-band top is the perfect cell's highest level, moved by r²SCAN's step from its k-point to the true top, and the gap of 4.8 eV is HSE06's by our DFT code. These values leave out spin–orbit coupling, which hardly changes the ground state's gap.", "Only the nearest neighbours are listed, so longer bonds may be left out.", "The remaining notes are on the crystal's structure and ground state.", "The gap in r²SCAN is typically 20 to 30% too narrow, by our tests."], "caution": "Some of these results are doubtful; see the notes after them.", "values": {"host_band_gap_eV": 4.84, "stable_charges": null, "transition_levels": [{"charges": "+2/-1", "above_valence_band_eV": null, "below_conduction_band_eV": null}]}, "structure": {"cell": {"a": 8.995, "b": 5.5, "c": 14.914}, "sites": [["Ca", "8d", 0.0669, 0.1376, 0.1459], ["Al", "8d", 0.1568, 0.3093, 0.5286], ["Sn", "8d", 0.1554, 0.3661, 0.834], ["O", "4c", 0, 0.4732, 0.25], ["O", "8d", 0.0146, 0.2279, 0.9259], ["O", "8d", 0.1618, 0.3089, 0.4095], ["O", "8d", 0.1674, 0.0353, 0.7723], ["O", "8d", 0.2271, 0.4199, 0.0717]], "relaxed_in": "r²SCAN", "starting_structure": "a measured one from the Crystallography Open Database"}, "ground_state": {"method": "r²SCAN", "program": "our DFT code", "energy_above_hull_meV_per_atom": 0, "magnetic_order": "none"}, "notes_on_the_results": {"notes": ["The study in r²SCAN has these doubts. The closed shell at a charge of +1 came out unstable beside a stable open one, from whose structure it wasn't started. So a lower form or spin of it may have been missed, and its energy and levels aren't settled. The hybrid ran only on its structures, so a level beside a charge of +1 isn't settled here either.", "As the Fermi level rises through the gap, the defect's charge seems to go from +2 to −1. (+2/−1) isn't settled, and came out 1.10 eV above the valence-band top and 3.74 eV below the conduction-band bottom. It takes more than one electron at once (negative U), and there the charge +1 lies 0.31 eV higher and 0 lies 0.13 eV higher.", "Counting from the valence-band top, the study from r²SCAN's energies, in the same gap, has (+2/0) at 0.89 eV; (0/−1) at 1.27 eV. Not all of that study's levels are settled.", "At a charge of −1, it has 4 O at 1.88 to 1.91 Å, where Al had 4 O at 1.74 to 1.78 Å. At a charge of +2, with one unpaired electron and 95% of the atoms' spin on two O, it has 4 O at 1.87 to 2.06 Å, where Al had 4 O at 1.74 to 1.78 Å (of which 1 O is now 2.68 Å away), and lies 1.2 Å off the site, and one O atom has moved 1.2 Å off its site, and two O have formed a bond of 1.36 Å.", "At a charge of +2, HSE06 leaves a force of 1.8 eV/Å, net of any in the perfect cell, on an atom, so that state might gain up to some tenths of an eV by relaxing.", "HSE06 often makes so wide a gap too narrow, by a few tenths of an eV or, in the widest, by over 2 eV, so levels may lie further from one edge or both than is given, and one just inside the true gap may be missed."], "on_the_method": {"known_error": "Only two deep acceptors' levels were checked, which were 0.06 and 0.13 eV deeper than measured."}}, "run_times": {"this_property": ["Our DFT code, HSE06 single point with band energies (60 atoms, 8 k-points, bands at 1 k-point): 2.9 min on 32 vCPUs (Intel Xeon).", "Our DFT code, r²SCAN single point with band energies (60 atoms, 30 k-points, bands at 4 k-points): 17 s on 16 vCPUs (Intel Xeon).", "Our DFT code, r²SCAN DFPT Γ-point phonons, permittivity and Born charges with their ground state (60 atoms, 12 k-points, further k-points of its own for the field's response): 10 s on one H100 GPU.", "pydefect, finite-size charge corrections, 22 runs: 2 to 4 s each on 4 vCPUs (AMD EPYC), summing to 56 s.", "Its runs, timed or not, include those on the perfect crystal, and the semilocal search for the defect's structures."]}}